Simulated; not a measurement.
{"formula": "YbAgBi", "space_group": "P6_3mc", "property": "optical response and colour of a metal", "method": {"name": "r²SCAN+rVV10", "program": "dft", "known_error": "In our tests on 21 metals, its reflectance near 633 nm missed the measured one by 4 percentage points in the median, but by 19 to 28 in copper, TiN and AuAl₂, and in an earlier test by 38 in VN."}, "notes": ["The spectrum is that of independent particles, without local fields or spin–orbit coupling. The free electrons' damping isn't calculated, but taken as 0.1 eV. The transitions between bands are smeared by 0.1 eV, and their lifetimes, which would smooth peaks and dips, are left out.", "A reflectance is a flat surface's at normal incidence, and the colour is that of its mirror reflection in daylight. They and ε are means over polarisations. The film is free-standing and has that mean ε, and the sunlight is AM1.5G. The sphere is far smaller than the wavelength, and a value for a range is a mean over photon energy.", "The lowest plasmon is taken as the first energy at which ε₁ rises through zero with an ε₂ under 2, or under 5 if that zero is sharp. The strongest peak of energy loss can lie far higher. Over 8 eV ε₁ often grazes zero, so the plasmon can be many eV wide, and another zero could have counted. Its energy hasn't been tested against measurement.", "The remaining notes are on the crystal's structure and ground state.", "r²SCAN binds trivalent Yb too weakly, by about 0.6 eV for each Yb atom beyond its usual error, and divalent YbCl₂ by 0.4, in our tests against measurement."], "caution": "The crystal's structure or ground state is in some doubt; see the notes after the results.", "values": {"unscreened_plasma_energy_of_free_electrons_eV": 1.64, "least_unscreened_plasma_energy_over_polarisations_eV": 1.2, "polarisation_of_plasmon_and_onset": "across c", "lowest_plasmon_eV": 12.02, "interband_onset_eV": null, "reflectance_percent": {"450 nm": 55, "550 nm": 43, "633 nm": 41, "650 nm": 41}, "permittivity_at_633_nm": {"ε1": 13, "ε2": 12}, "interband_ε2": {"0.5 eV": 26, "0.75 eV": 17, "1 eV": 10, "1.25 eV": 10, "1.5 eV": 13, "2 eV": 11, "3 eV": 24, "5 eV": 6.5}, "colour_CIELAB": {"L*": 72, "a*": 1, "b*": -11, "C*": 11}, "sunlight_absorbed_by_an_opaque_piece_percent": 55, "daylight_through_a_10_nm_film_percent": 28, "width_of_hyperbolic_range_eV": 0.0, "absorption_of_a_small_sphere_in_water_um2_per_um3": {"400 to 700 nm": 7.8, "700 to 1350 nm": 4.0}, "mean_interband_ε2_from_800_to_2500_nm": 14}, "structure": {"cell": {"a": 4.817, "c": 7.593}, "sites": [["Yb", "2a", 0, 0, 0], ["Ag", "2b", "1/3", "2/3", 0.1827], ["Bi", "2b", "1/3", "2/3", 0.7793]], "relaxed_in": "r²SCAN+rVV10", "starting_structure": "a calculated one from the Materials Project"}, "ground_state": {"method": "r²SCAN+rVV10", "program": "dft", "energy_above_hull_meV_per_atom": 16, "magnetic_order": "none"}, "notes_on_the_results": {"notes": ["The free electrons' plasma energy is 1.64 eV (1.8 across c and 1.2 along c). The plasmon is given for light polarised across c, where the crystal conducts best. That polarisation's ε₁ first rises through zero at 0.25 eV, but with an ε₂ of 31 that is too damped to count as a plasmon. The lowest zero that is sharp, or has little loss, is the plasmon at 12.02 eV.", "Up to 8 eV, the mean ε₂ of the transitions between bands has local peaks of 26 at 0.5 eV and 27 at 2.8 eV. For light polarised across c, the ε₂ of the transitions between bands is already over 1 at 0.3 eV, the lowest energy that is looked at, so no onset is given. A clear window, in which it stays under 1 just above the plasmon, is looked for only where the plasmon lies under 5 eV.", "Between 0.5 and 5 eV, a small sphere of it in water absorbs with its most prominent peak at 0.92 eV, where its cross-section for each volume is 4.0 μm² per μm³ and ε is 6.7 + 12i for the polarisation that absorbs most. By 5 eV that cross-section has risen further, to 81. The sphere's plasmon needs ε₁ near −3.5 and a small ε₂.", "From 2.98 eV to 3.28 eV, ε₁ is negative for one polarisation and positive for another, and that is the widest of several such stretches. But to count as hyperbolic it has to be larger in size than ε₂ in both, and no such range is 0.05 eV wide. Within that stretch it comes nearest at 3.04 eV, where ε is 2.0 + 19i across c and −3.7 + 30i along c.", "r²SCAN+rVV10 puts the filled d bands of Ag too high, so any transitions from them begin too low, in a true metal by some tenths of an eV. Correlation, which makes the electrons of a narrow f band heavier, is left out, so the real plasma energies are probably lower. r²SCAN+rVV10 misplaces the f levels of Yb, so the transitions from or to them are unreliable.", "The remaining notes are on the crystal's structure and ground state.", "Learned potentials relaxed some other structures of this formula and put them higher, and DFT didn't calculate them, so one may still be lower.", "r²SCAN puts ytterbium's filled 4f states too high, which often closes a gap. In that functional the crystal's electrons nearly fill whole bands, so the real one may well be a semiconductor.", "Spin–orbit coupling takes the ground state's density of states at the Fermi level from 0.18 to 1.06 per eV per atom. So large a change may come from a sharp peak, and is then unreliable."]}, "run_times": {"this_property": ["r²SCAN+rVV10 single point with independent-particle optics (6 atoms, 486 k-points, 53 empty bands): 28 min on 4 vCPUs (AMD EPYC)."]}}